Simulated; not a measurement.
{"title": "HF splitting its H–F bond over ZrF₄ and O, with a second HF as the proton's relay, on fluorinated monoclinic ZrO₂(-111), with 18.0 F per nm², at site 2", "sort": "a cation's further halogenation", "process": "chemical etching, by neutral molecules or atoms in a vacuum, with no ions, light or solvent", "equation": "*ZrF₄ + *O + HF(g) + HF(g) → *ZrF₄–F + *O–H + HF(g)", "notation": "A star marks an atom that is bound to the rest of the solid, a dot a dangling bond, and (g) one molecule or atom in the gas. A cation is written with every halogen that touches it, shared ones included, and without its other anions, so that isn't its valence.", "surface": "fluorinated monoclinic ZrO₂(-111), with 18.0 F per nm².", "molecules": ["HF, hydrogen fluoride"], "series": [{"series": "A molecule parts over two of the surface's atoms (the etchant: HF; the surface: fluorinated monoclinic ZrO₂(-111), with 18.0 F per nm²; the site: 2; the cation's halogens: F₄; the atoms to which its halves are drawn: Zr and O)", "what_changes": "the proton's relay", "here": "HF"}, {"series": "A molecule parts over two of the surface's atoms (the etchant: HF; the proton's relay: HF; the cation's halogens: F₄; the atoms to which its halves are drawn: a cation and O)", "what_changes": "the surface and its site", "here": "fluorinated monoclinic ZrO₂(-111), with 18.0 F per nm²; site 2, Zr and O"}], "method": {"slab": "The slab was cut from the bulk crystal, with 3 trilayers, of which the lowest is held. Some of the top layer's O were each exchanged for two F, at places that were sought with the learned potential PET-MAD and ranked in r²SCAN+rVV10. That layer is an oxyfluoride, with about a quarter of the F below the surface. Its back has the same ending, which is held too. For this record DFT relaxed all but the 48 held atoms of the slab's 132 (Zr₃₆O₄₈F₄₈), in a periodic cell of 11.97 by 12.18 Å at 114° (1.33 nm²) that is 27.5 Å high. The cell's sides and the held atoms' places were set beforehand, with our DFT code, another plane-wave PAW code.", "dft": "Plane-wave PAW DFT in VASP 6.6.1, with a cutoff of 500 eV, the Γ point alone, Gaussian smearing of 0.01 eV and a dipole correction. Each gas is one molecule in a box, at the same cutoff. The PAW datasets are VASP's F_GW_new, H_GW, O_GW_new and Zr_sv_GW, whose projectors are applied in real space on slabs. Structures were converged on r²SCAN+rVV10's own forces, to 0.03 eV/Å unless a doubt says otherwise, by our optimiser, in which a learned potential only chooses the next point. Each energy is then a single point from a fresh start, with its total moment held at a whole number. Where a closed shell on a slab had orbitals that polarise easily, or a narrow gap, a start with opposed moments was tried too, and a triplet if that won, if the gap was narrow or, in r²SCAN+rVV10, if one atom had filled and empty levels close together. A molecule with a small gap was tried at other total moments. Other methods began from r²SCAN+rVV10's moments, and on a slab kept an open shell's total. The lowest state is given, and that search can miss a lower one. The values in HSE06-D3(BJ), rev-vdW-DF2 and RPBE are such single points on r²SCAN+rVV10's structures, and not those methods' own minima or saddles. RPBE has no dispersion term, so can put a state that dispersion binds, as it does a large adsorbed molecule, far too high. Short launches in RPBE start each run, seed its spins, and print the charges of r²SCAN+rVV10's orbitals, which they then hold still. Their energies and forces, of which VASP can warn, aren't used. HSE06's exact exchange is on VASP's coarser grid (PRECFOCK = Fast), which by an estimate puts about 1% of such cases off by 0.02 to 0.05 eV, or over 10% of a small value.", "search": "Paths were searched with the potential PET-MAD (PET-MAD-S 1.6, learned from r²SCAN without spin), with D3(BJ) added. From 3 choices of reacting atoms it relaxed 179 poses with the bonds half made, tried to climb from 26 of them to saddles, and drove the bonds from 16 other starts, and found 36 paths, repeats included. 5 of the lowest paths were then tried in DFT. The record gives one that runs downhill from the gas if there is one, and otherwise the lowest, preferring those without side reactions. Each saddle has a negative curvature in DFT, and was followed down on both sides. A lower path, or another reaction altogether, may exist. Any barrier between the gas and the path's start wasn't searched for in DFT. Beside those counts, a second search from 39 new starts, with another learned potential, offered DFT two further paths. The lowest product was also sought by a second search, from new starts. DFT also relaxed an adsorbed form that an earlier search had met on this surface, for this step or another. That gave the adsorbed complex, in which one gas lies 6.0 Å from the nearest of the surface's reacting atoms.", "zero_point_terms": "They are harmonic, from the vibrations of 8 atoms at and around the reacting bonds, with all the others held. DFT's are from central differences of 0.03 Å, which soften the turning of an X–H, so that a free H₂'s or HF's reads up to about 200i cm⁻¹. "}, "known_errors": ["This sort of step hasn't been checked against measurements. Where 17 saddles from the same search were set against experiments, mostly for small molecules on silicon and metals, r²SCAN+rVV10's energy from the gas was off by 0.38 eV on average (70% of their mean size), and too low in 16. These checks, and any counts of repeated searches, are from calculations in our DFT code, another code. The quickest 26 of 28 steps that were searched afresh in both codes had the same sort of outcome, though in one a search found only a part of the path. Their r²SCAN+rVV10 barriers and other energies differed by a mean 0.018 eV (under 2%), and by at most 0.05 eV but for two reaction energies (0.13 and 0.28 eV), whose searches probably found different products. The other 2 weren't compared.", "In a random 44 steps with a whole barrier, a harder search from another seed moved that by a mean 0.04 eV (3%), and lowered no highest saddle by over 0.05 eV, but in two it found only a barrier 0.3 or 0.5 eV (5 or 48%) higher. Of eight with a partial or stray path, it lowered one by 1.05 eV (75% of those barriers' mean). Of 11 with no barrier, it gave a saddle in one. ", "Energies are electronic ones, extrapolated to no smearing, with no zero-point, thermal or entropy terms and no spin–orbit coupling. They hold for this slab and coverage, and the slab's size wasn't varied for this case."], "reacting_bonds": {"mechanism_searched": "The molecule's F goes to Zr. Its H goes to O. The proton goes by way of a second HF, which takes it and gives up one of its own.", "site_and_mechanism": "over two bonded atoms", "bonds_to_form": ["Zr103–F133", "F135–H134", "O109–H136"], "bonds_to_break": ["F133–H134", "F135–H136"], "bonds_free_to_break_or_stay": ["Zr103–O109"]}, "outcome": "One saddle was found on the path. The step's largest rise is from the adsorbed complex to the products apart.", "values": [{"quantity": "barrier", "definition": "The energy of the saddle less that of the adsorbed complex. The path itself starts 0.25 eV above the latter, and no barrier between those two was calculated.", "eV": {"r²SCAN+rVV10": 1.41, "HSE06-D3(BJ)": 1.5, "rev-vdW-DF2": 1.35, "RPBE": 1.2}, "agreement": "The slab's 3 methods with dispersion span 0.15 eV, or 11% of r²SCAN+rVV10's value.", "zero_point_term_to_add_eV": {"r²SCAN+rVV10": -0.07}}, {"quantity": "saddle's energy from the gas", "definition": "The energy of the saddle less that of the reactants apart. It's negative where the saddle lies below the gas's level.", "eV": {"r²SCAN+rVV10": -0.17, "HSE06-D3(BJ)": 0.16, "rev-vdW-DF2": 0.1, "RPBE": 1.22}, "agreement": "The slab's 3 methods with dispersion disagree on the sign, and span 0.33 eV, or 194% of r²SCAN+rVV10's value. RPBE, without dispersion, has the opposite sign to r²SCAN+rVV10.", "zero_point_term_to_add_eV": {"r²SCAN+rVV10": 0.09}}, {"quantity": "reverse barrier", "definition": "The energy of the saddle less that of the path's end.", "eV": {"r²SCAN+rVV10": 0.03, "HSE06-D3(BJ)": 0.06, "rev-vdW-DF2": 0.01, "RPBE": 0.05}, "agreement": "The slab's 3 methods with dispersion span 0.05 eV.", "zero_point_term_to_add_eV": {"r²SCAN+rVV10": -0.09}}, {"quantity": "largest rise", "definition": "Each method's own largest rise from one state to a later one, between the reactants and the products, among the states that it calculated. In r²SCAN+rVV10 it's from the adsorbed complex to the products apart. In r²SCAN+rVV10 its surface after the step lies 0.34 eV above the lowest product found, so a better way to the gas may need up to that much less.", "eV": {"r²SCAN+rVV10": 1.94, "HSE06-D3(BJ)": 1.86, "rev-vdW-DF2": 1.8, "RPBE": 1.28}, "agreement": "The slab's 3 methods with dispersion span 0.14 eV, or 7% of r²SCAN+rVV10's value.", "zero_point_term_to_add_eV": {"r²SCAN+rVV10": -0.05}}, {"quantity": "adsorption energy", "definition": "The energy of the adsorbed complex less that of the reactants apart. It's negative where the gas binds, before it reacts. Only places near the reacting sites were searched.", "eV": {"r²SCAN+rVV10": -1.59, "HSE06-D3(BJ)": -1.35, "rev-vdW-DF2": -1.25, "RPBE": 0.02}, "agreement": "The slab's 3 methods with dispersion agree on the sign, and span 0.34 eV, or 21% of r²SCAN+rVV10's value.", "zero_point_term_to_add_eV": {"r²SCAN+rVV10": 0.16}}, {"quantity": "reaction energy", "definition": "The energy of the products apart less that of the reactants apart. It's negative where the step releases energy. The surface after was relaxed from this path's end, and may not be in its lowest form.", "eV": {"r²SCAN+rVV10": 0.36, "HSE06-D3(BJ)": 0.52, "rev-vdW-DF2": 0.56, "RPBE": 1.28}, "agreement": "The slab's 3 methods with dispersion agree on the sign, and span 0.20 eV, or 56% of r²SCAN+rVV10's value. RPBE, without dispersion, has the same sign as r²SCAN+rVV10.", "zero_point_term_to_add_eV": {"r²SCAN+rVV10": 0.11}}, {"quantity": "reaction energy to the lowest product found", "definition": "The same equation's energy, to the lowest product found, which another step's search on this surface had reached, and DFT relaxed again here. No path to that product was calculated. This case's series take this value. Its route or site: over two bonded atoms. In it O82 is bonded to H136, Zr59, Zr103 and Zr73; Zr103 is bonded to F133, O109, F115, F124, F94, F100, O82 and O91; F133 is bonded to Zr103; H136 is bonded to O82. The lowest product also has Zr66–F94 and Zr99–F124 formed, and F94–Zr106 and Zr107–F125 parted, which its energy includes. In the lowest product H136 lies 2.0 Å under Zr103, where it may not get directly from the gas.", "eV": {"r²SCAN+rVV10": 0.02, "HSE06-D3(BJ)": 0.18, "rev-vdW-DF2": 0.15, "RPBE": 0.77}, "agreement": "The slab's 3 methods with dispersion agree on the sign, and span 0.16 eV."}, {"quantity": "reaction energy before anything leaves", "definition": "The energy of the path's end less that of the reactants apart.", "eV": {"r²SCAN+rVV10": -0.2, "HSE06-D3(BJ)": 0.1, "rev-vdW-DF2": 0.09, "RPBE": 1.17}, "agreement": "The slab's 3 methods with dispersion disagree on the sign, and span 0.30 eV, or 150% of r²SCAN+rVV10's value. RPBE, without dispersion, has the opposite sign to r²SCAN+rVV10.", "zero_point_term_to_add_eV": {"r²SCAN+rVV10": 0.18}}, {"quantity": "desorption energy of what leaves", "definition": "The energy of the products apart less that of the path's end. It includes the surface's relaxation afterwards, and no barrier to it was searched for. In r²SCAN+rVV10 its surface after the step lies 0.34 eV above the lowest product found, so a better way to the gas may need up to that much less.", "eV": {"r²SCAN+rVV10": 0.56, "HSE06-D3(BJ)": 0.42, "rev-vdW-DF2": 0.46, "RPBE": 0.12}, "agreement": "The slab's 3 methods with dispersion agree on the sign, and span 0.14 eV, or 25% of r²SCAN+rVV10's value. RPBE, without dispersion, has the same sign as r²SCAN+rVV10.", "zero_point_term_to_add_eV": {"r²SCAN+rVV10": -0.07}}], "rate_constants": {"about": "log₁₀ of rates in s⁻¹ over one saddle at one site, by harmonic transition-state theory. Each takes its method's energies, and r²SCAN+rVV10's quantum vibrations of the atoms that the zero-point terms cover, with those under 50 cm⁻¹ raised to that. The spread is that of the methods with dispersion. It isn't the whole error, since tunnelling, other paths, anharmonic motion and the other atoms' entropy are left out. None is given where a barrier is too low for the theory, or from a molecule that the method binds by under 3kT. They haven't been checked against measurements, and aren't rates of growth or etching.", "tables": [{"of": "From the adsorbed complex over the saddle. The molecule can desorb instead, so this doesn't rank gases by how readily they react. The products lie above this saddle, so the whole step can be far slower.", "rates": [{"celsius": 25, "log10_per_second": {"r²SCAN+rVV10": -9.9, "HSE06-D3(BJ)": -11.4, "rev-vdW-DF2": -8.9, "RPBE": null}, "spread_in_decades": 2.5}, {"celsius": 250, "log10_per_second": {"r²SCAN+rVV10": 0.0, "HSE06-D3(BJ)": -0.9, "rev-vdW-DF2": 0.6, "RPBE": null}, "spread_in_decades": 1.5}, {"celsius": 600, "log10_per_second": {"r²SCAN+rVV10": 5.2, "HSE06-D3(BJ)": 4.7, "rev-vdW-DF2": 5.6, "RPBE": null}, "spread_in_decades": 0.9}]}]}, "states": {"about": "All of these are r²SCAN+rVV10's, unless a key names another method. An atom's number is its place in the cell, and a bonded neighbour is any atom within about 1.3 times the sum of the covalent radii, which at a saddle can be a mere contact. Energies count from the surface before the step, with any arriving gas far away. An imaginary wavenumber is from DFT's curvature along a direction that the optimiser's model gave, so its size is roughly a lower limit. Stiff vibrations are the harmonic ones above 1300 cm⁻¹, of the atoms around the reacting bonds alone. A slab's gap and edges are those of the whole thin slab at its k-points, surface states and underside included, so they aren't the material's own. Where a molecule has no bound empty level, its LUMO is a state of its box. The dipole is the whole cell's, and is positive where its positive end is on top. Bader's charges are from VASP's smooth valence density, in basins that critic2 found, and in tests lay up to 0.23 e from those of our DFT code (about 6% of Si's, and 10% of H's). ", "in_order": [{"state": "the surface before the step", "is": "a minimum", "lengths_Å": {"Zr103–O109": 1.97}, "bonded_neighbours_Å": {"Zr103": "O109 1.97, O82 1.99, O91 2.24, F124 2.02, F115 2.07, F94 2.16, F100 2.36", "O109": "Zr103 1.97, Zr112 2.04, Zr107 2.16"}, "bader_charges_e": {"Zr103": 2.73, "O109": -1.27}, "gap_eV": {"r²SCAN+rVV10": 4.71, "HSE06-D3(BJ)": 5.85}, "band_edges_from_the_vacuum_eV": {"r²SCAN+rVV10": {"highest_filled": -9.62, "lowest_empty": -4.91}, "HSE06-D3(BJ)": {"highest_filled": -10.49, "lowest_empty": -4.64}}, "dipole_e_Å": 0.03}, {"state": "the first arriving gas", "is": "a molecule of HF", "lengths_Å": {"F133–H134": 0.92}, "stiff_vibrations_per_cm": [4055], "bonded_neighbours_Å": {"F133": "H134 0.92", "H134": "F133 0.92"}, "bader_charges_e": {"F133": -0.77, "H134": 0.77}, "homo_lumo_gap_eV": {"r²SCAN+rVV10": 9.72, "HSE06-D3(BJ)": 10.73}}, {"state": "the second arriving gas", "is": "a molecule of HF", "lengths_Å": {"F135–H136": 0.92}, "stiff_vibrations_per_cm": [4055], "bonded_neighbours_Å": {"F135": "H136 0.92", "H136": "F135 0.92"}, "bader_charges_e": {"F135": -0.77, "H136": 0.77}, "homo_lumo_gap_eV": {"r²SCAN+rVV10": 9.72, "HSE06-D3(BJ)": 10.73}}, {"state": "the adsorbed complex", "is": "a minimum off the path, the lowest that was found with the gas whole, which may lie at another site", "energy_eV": -1.59, "lengths_Å": {"F135–H134": 6.82, "F133–H134": 1.0, "F135–H136": 1.01, "F135–Zr103": 2.26, "F133–Zr104": 2.27}, "stiff_vibrations_per_cm": [2483, 2602], "bonded_neighbours_Å": {"Zr103": "O109 1.97, O82 2.06, O91 2.31, F124 2.05, F115 2.09, F94 2.15, F135 2.26, F100 2.37", "Zr104": "O111 1.97, O83 2.06, O93 2.31, F125 2.03, F116 2.09, F95 2.17, F133 2.27, F101 2.37", "F133": "H134 1.00, Zr104 2.27", "H134": "F133 1.00", "F135": "H136 1.01, Zr103 2.26", "H136": "F135 1.01"}, "bader_charges_e": {"Zr103": 2.77, "Zr104": 2.77, "F133": -0.78, "H134": 0.78, "F135": -0.78, "H136": 0.78, "sum over the atoms from the gas": 0.0}, "gap_eV": {"r²SCAN+rVV10": 4.7, "HSE06-D3(BJ)": 5.85}, "dipole_e_Å": 0.07, "other_bonds_since_the_reactants": "Zr103–F135 and Zr104–F133 formed"}, {"state": "the path's start", "is": "a minimum", "energy_eV": -1.34, "lengths_Å": {"Zr103–F133": 2.27, "F135–H134": 1.4, "O109–H136": 3.08, "F133–H134": 0.99, "F135–H136": 0.97, "Zr103–O109": 1.99}}, {"state": "the saddle", "is": "a saddle", "energy_eV": -0.17, "lengths_Å": {"Zr103–F133": 2.07, "F135–H134": 1.04, "O109–H136": 1.15, "F133–H134": 1.29, "F135–H136": 1.23, "Zr103–O109": 2.12}, "angles_deg": {"H134–F133–Zr103": 119, "O109–Zr103–F133": 75, "F133–H134–F135": 152, "H136–F135–H134": 87, "F135–H136–O109": 170, "Zr103–O109–H136": 107}, "imaginary_wavenumber_per_cm": 432, "stiff_vibrations_per_cm": [1579, 2400], "bonded_neighbours_Å": {"Zr103": "F124 2.06, F115 2.06, F133 2.07, F94 2.17, F100 2.38, O82 2.11, O109 2.12, O91 2.28", "O109": "H136 1.15, Zr112 2.09, Zr103 2.12, Zr107 2.29", "F133": "Zr103 2.07", "H134": "F135 1.04", "F135": "H134 1.04, H136 1.23", "H136": "O109 1.15, F135 1.23"}, "bader_charges_e": {"Zr103": 2.8, "O109": -1.34, "F133": -0.72, "H134": 0.77, "F135": -0.74, "H136": 0.69}, "gap_eV": {"r²SCAN+rVV10": 4.62, "HSE06-D3(BJ)": 5.79}, "dipole_e_Å": -0.02}, {"state": "the path's end", "is": "a minimum", "energy_eV": -0.2, "lengths_Å": {"Zr103–F133": 1.99, "F135–H134": 0.96, "O109–H136": 1.04, "F133–H134": 1.56, "F135–H136": 1.46, "Zr103–O109": 2.15}, "stiff_vibrations_per_cm": [1345, 2481, 3369], "bonded_neighbours_Å": {"Zr103": "F133 1.99, F115 2.06, F124 2.06, F94 2.17, F100 2.35, O82 2.14, O109 2.15, O91 2.30", "O109": "H136 1.04, Zr112 2.10, Zr103 2.15, Zr107 2.31", "F133": "Zr103 1.99", "H134": "F135 0.96", "F135": "H134 0.96", "H136": "O109 1.04"}, "bader_charges_e": {"Zr103": 2.8, "O109": -1.37, "F133": -0.71, "H134": 0.81, "F135": -0.78, "H136": 0.71}, "gap_eV": {"r²SCAN+rVV10": 4.62, "HSE06-D3(BJ)": 5.78}, "dipole_e_Å": 0.01}, {"state": "the surface after the step", "is": "a minimum", "lengths_Å": {"Zr103–F133": 1.96, "O109–H136": 1.0, "Zr103–O109": 2.18}, "stiff_vibrations_per_cm": [3257], "bonded_neighbours_Å": {"Zr103": "F133 1.96, F115 2.06, F124 2.07, F94 2.16, F100 2.30, O82 2.16, O109 2.18, O91 2.34", "O109": "H136 1.00, Zr112 2.10, Zr103 2.18, Zr107 2.27", "F133": "Zr103 1.96", "H136": "O109 1.00"}, "bader_charges_e": {"Zr103": 2.8, "O109": -1.37, "F133": -0.68, "H136": 0.72}, "gap_eV": {"r²SCAN+rVV10": 4.61, "HSE06-D3(BJ)": 5.76}, "band_edges_from_the_vacuum_eV": {"r²SCAN+rVV10": {"highest_filled": -9.72, "lowest_empty": -5.11}, "HSE06-D3(BJ)": {"highest_filled": -10.62, "lowest_empty": -4.86}}, "dipole_e_Å": -0.07}, {"state": "the leaving gas", "is": "a molecule of HF", "lengths_Å": {"F135–H134": 0.92}, "stiff_vibrations_per_cm": [4048], "bonded_neighbours_Å": {"H134": "F135 0.92", "F135": "H134 0.92"}, "bader_charges_e": {"H134": 0.75, "F135": -0.74}, "homo_lumo_gap_eV": {"r²SCAN+rVV10": 9.72, "HSE06-D3(BJ)": 10.72}}]}, "structures": {"about": "Positions in Å of the reacting groups and the atoms that hold them, with the vacuum along +z. The minima and saddles are r²SCAN+rVV10's. The slab is periodic in its plane, so two bonded atoms may be printed a cell apart.", "the path's start": "O82 5.14 10.34 12.76; O91 3.06 11.09 13.97; F94 7.15 11.27 13.96; F100 6.27 8.67 14.37; Zr103 5.20 10.79 14.76; Zr107 2.59 13.09 14.75; O109 4.71 12.71 14.93; Zr112 5.57 14.53 15.01; F115 4.03 9.17 15.32; F124 6.74 10.29 16.02; F133 4.55 10.97 16.93; H134 4.55 11.80 17.47; F135 4.62 12.96 18.24; H136 5.06 13.72 17.82", "the saddle": "O82 5.15 10.35 12.78; O91 3.13 11.18 14.03; F94 7.16 11.26 14.01; F100 6.33 8.71 14.40; Zr103 5.22 10.77 14.84; Zr107 2.57 13.17 14.79; O109 4.75 12.76 15.38; Zr112 5.66 14.61 15.01; F115 4.07 9.08 15.10; F124 6.80 10.32 16.08; F133 4.43 10.62 16.75; H134 4.51 11.63 17.55; F135 4.67 12.63 17.75; H136 4.71 12.80 16.53", "the path's end": "O82 5.15 10.34 12.78; O91 3.14 11.18 14.03; F94 7.16 11.27 14.01; F100 6.33 8.71 14.42; Zr103 5.24 10.75 14.88; Zr107 2.57 13.18 14.78; O109 4.75 12.77 15.39; Zr112 5.67 14.63 15.01; F115 4.07 9.07 15.10; F124 6.84 10.31 16.10; F133 4.47 10.66 16.71; H134 4.45 11.78 17.80; F135 4.61 12.72 17.88; H136 4.69 12.79 16.43"}, "run_times": ["search for the step's paths with the learned potential PET-MAD and D3(BJ) (136 atoms): 2,974 s on 16 vCPUs (Intel Xeon).", "starts for a second search with the learned potential PET-MAD and D3(BJ) (136 atoms): 509 s on 8 vCPUs (AMD EPYC).", "searches for saddles and their ends with a learned potential, and not DFT (136 atoms): 141 s on one shared H100.", "single points on a second search's paths with the learned potential PET-MAD and D3(BJ) (136 atoms): 326 s on 4 vCPUs (AMD EPYC).", "r²SCAN+rVV10 relaxation in VASP, with the learned potential PET-MAD choosing the steps, 10 runs (132 to 136 atoms): 285 to 1,669 s each on 32 vCPUs (AMD EPYC, Intel Xeon).", "r²SCAN+rVV10 single point in VASP, after a rough start in RPBE, 13 runs (132 to 136 atoms): 325 to 731 s each on 32 vCPUs (AMD EPYC, Intel Xeon).", "r²SCAN+rVV10 relaxation of a molecule in VASP, with the learned potential PET-MAD choosing the steps, 2 runs (2 atoms): 112 to 134 s each on 8 vCPUs (AMD EPYC, Intel Xeon).", "r²SCAN+rVV10 single point of a molecule in VASP, after a rough start in RPBE, 2 runs (2 atoms): 94 to 102 s each on 8 vCPUs (AMD EPYC, Intel Xeon).", "r²SCAN+rVV10 search for saddles and their ends in VASP, with the learned potential PET-MAD choosing the steps (136 atoms): 10,049 s on 32 vCPUs (AMD EPYC).", "search for the lowest product with the learned potential PET-MAD and D3(BJ), 2 runs (134 to 136 atoms): 798 to 851 s each on 16 vCPUs (AMD EPYC).", "first guesses at the step's saddles with the learned potential PET-MAD and D3(BJ) (134 atoms): 438 s on 16 vCPUs (AMD EPYC).", "relaxations with a learned potential, and not DFT (134 atoms): 44 s on one shared H100.", "checks of the proposed structures with the learned potential PET-MAD and D3(BJ) (134 atoms): 28 s on 8 vCPUs (Intel Xeon).", "rev-vdW-DF2 single point in VASP, after a rough start in RPBE, 6 runs (132 to 136 atoms): 395 to 676 s each on 16 vCPUs (AMD EPYC).", "RPBE single point in VASP, after a rough start in RPBE, 6 runs (132 to 136 atoms): 257 to 615 s each on 16 vCPUs (AMD EPYC, Intel Xeon).", "HSE06-D3(BJ) single point in VASP, after a rough start in RPBE, 6 runs (132 to 136 atoms): 1,560 to 6,658 s each on 32 vCPUs (AMD EPYC, Intel Xeon).", "rev-vdW-DF2 single point of a molecule in VASP, after a rough start in RPBE, 2 runs (2 atoms): 34 to 36 s each on 8 vCPUs (AMD EPYC).", "RPBE single point of a molecule in VASP, after a rough start in RPBE, 2 runs (2 atoms): 19 to 20 s each on 8 vCPUs (AMD EPYC).", "HSE06-D3(BJ) single point of a molecule in VASP, after a rough start in RPBE, 2 runs (2 atoms): 27 to 30 s each on 8 vCPUs (AMD EPYC).", "r²SCAN+rVV10 force constants by finite differences in VASP, 5 runs (132 to 136 atoms): 4,099 to 13,831 s each on 32 vCPUs (AMD EPYC, Intel Xeon).", "r²SCAN+rVV10 force constants by finite differences in VASP, 2 runs (2 atoms): 263 to 471 s each on 8 vCPUs (AMD EPYC, Intel Xeon)."]}